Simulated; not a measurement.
{"series": "on several surfaces: SiHCl₃ binds at X–H and loses H as H₂", "what_changes": "the surface", "about": "These values are gathered from the members' own records, and the series may have further members that aren't given here. A pair of members is compared in the methods that have both. The methods disagree on it if two put it in opposite orders, each by more than any stated margin, and it's otherwise too close to tell if one is within that margin. Signs are counted likewise. A percentage is null where the mean size is within the margin. Agreement between methods doesn't show that they're right.", "quantities": [{"quantity": "the barrier from the lowest earlier minimum on the surface to the saddle, in eV", "methods_and_checks": ["Plane-wave PAW DFT on slabs in VASP 6.6.1, with no zero-point terms. A learned potential proposed the structures, r²SCAN+rVV10 converged them, and any other method is a single point on those. This sort of step missed our check against measurements. Against 4 measured apparent activation energies, of silanes with silica's OH and of water with Al–CH₃, with zero-point terms added, r²SCAN+rVV10 was off by 0.27 eV on average (31% of their mean size), and too low in 2. On the same structures the error was 0.26 eV (30%) in HSE06-D3(BJ), 0.28 eV (33%) in rev-vdW-DF2, 0.48 eV (56%) in RPBE. Of 5 differences over 0.3 eV between those cases, r²SCAN+rVV10 had the right sign in 3, and was off by 0.45 eV (55%) on average. One reference was measured in supercritical CO₂, and one is our slope through two measured rates. No barrier of a metal precursor, or on a nitride, was checked. As a rough test of energies, one molecule's ligand exchanges in r²SCAN+rVV10 released this share of a whole cycle's measured heat, which includes the film's condensation: 72% for Al₂O₃. These checks, and any counts of repeated searches, are from calculations in our DFT code, another code. On our DFT code's structures for 81 cases, VASP's barriers and energies differed from that code's by a mean 0.016 eV in r²SCAN+rVV10 (1.4% of their mean size), by 0.009 eV or less in HSE06-D3(BJ) and RPBE (under 1%), and by 0.031 eV in rev-vdW-DF2 (3%). In the 38 quickest of 64 cases that were repeated whole, r²SCAN+rVV10's values differed by a median 0.013 eV (1%). But three of those searches ended with another path or site, and had values up to fourfold, or 1.5 eV, apart. RPBE has no dispersion term, so can put a state that dispersion binds, as it does a large adsorbed molecule, far too high. The methods' agreement is therefore also counted without it. A value “on a cluster” is a hybrid's on the slab, corrected to the named method on a cluster that is cut from it, and so isn't independent of that hybrid's."], "members": [{"member": "amorphous SiO₂ with 4.1 OH per nm²", "note": "It lies at whichever site of one amorphous patch its own search chose, so a difference from another member can be that of their sites.", "r²SCAN+rVV10": 1.23, "CCSD(T) on a cluster": 1.49, "HSE06-D3(BJ)": 1.37, "rev-vdW-DF2": 1.25, "RPBE": 1.18, "ωB97M-V on a cluster": 1.44}, {"member": "α-cristobalite SiO₂(101) with 4.9 single silanols per nm²", "r²SCAN+rVV10": 1.45, "CCSD(T) on a cluster": 1.67, "HSE06-D3(BJ)": 1.53, "rev-vdW-DF2": 1.45, "RPBE": 1.52, "ωB97M-V on a cluster": 1.6}, {"member": "β-Si₃N₄(0001) with 6.0 NH₂ and 6.0 NH per nm²", "r²SCAN+rVV10": 1.28, "CCSD(T) on a cluster": 1.49, "HSE06-D3(BJ)": 1.28, "rev-vdW-DF2": 1.22, "RPBE": 1.37, "ωB97M-V on a cluster": 1.48}], "agreement": {"margin": 0.03, "all methods but CCSD(T) on a cluster and RPBE and ωB97M-V on a cluster": {"on_each_member's_sign": {"agree": 3, "disagree": 0}, "on_each_pair's_order": {"agree": 2, "disagree": 1}}, "all methods": {"on_each_member's_sign": {"agree": 3, "disagree": 0}, "on_each_pair's_order": {"agree": 2, "disagree": 1}}, "HSE06-D3(BJ) against r²SCAN+rVV10": {"on_each_member's_sign": {"agree": 3, "disagree": 0}, "on_each_pair's_order": {"agree": 2, "disagree": 1}, "mean_difference": 0.0733, "mean_absolute_difference_as_percent_of_the_mean_size": 5.6, "mean_absolute_difference_in_changes_between_members_as_percent_of_their_mean_size": 63.6}, "rev-vdW-DF2 against r²SCAN+rVV10": {"on_each_member's_sign": {"agree": 3, "disagree": 0}, "on_each_pair's_order": {"agree": 2, "disagree": 0, "too_close_to_tell": 1}, "mean_difference": -0.0133, "mean_absolute_difference_as_percent_of_the_mean_size": 2.0, "mean_absolute_difference_in_changes_between_members_as_percent_of_their_mean_size": 36.4}, "CCSD(T) on a cluster against r²SCAN+rVV10": {"on_each_member's_sign": {"agree": 3, "disagree": 0}, "on_each_pair's_order": {"agree": 2, "disagree": 0, "too_close_to_tell": 1}, "mean_difference": 0.23, "mean_absolute_difference_as_percent_of_the_mean_size": 17.4, "mean_absolute_difference_in_changes_between_members_as_percent_of_their_mean_size": 22.7}, "RPBE against r²SCAN+rVV10": {"on_each_member's_sign": {"agree": 3, "disagree": 0}, "on_each_pair's_order": {"agree": 3, "disagree": 0}, "mean_difference": 0.0367, "mean_absolute_difference_as_percent_of_the_mean_size": 5.3, "mean_absolute_difference_in_changes_between_members_as_percent_of_their_mean_size": 63.6}, "ωB97M-V on a cluster against r²SCAN+rVV10": {"on_each_member's_sign": {"agree": 3, "disagree": 0}, "on_each_pair's_order": {"agree": 3, "disagree": 0}, "mean_difference": 0.187, "mean_absolute_difference_as_percent_of_the_mean_size": 14.1, "mean_absolute_difference_in_changes_between_members_as_percent_of_their_mean_size": 27.3}}}, {"quantity": "the largest rise on the whole way from the reactants to the products, any desorption included, in eV", "methods_and_checks": ["Plane-wave PAW DFT on slabs in VASP 6.6.1, with no zero-point terms. A learned potential proposed the structures, r²SCAN+rVV10 converged them, and any other method is a single point on those. This sort of step missed our check against measurements. Against 4 measured apparent activation energies, of silanes with silica's OH and of water with Al–CH₃, with zero-point terms added, r²SCAN+rVV10 was off by 0.27 eV on average (31% of their mean size), and too low in 2. On the same structures the error was 0.26 eV (30%) in HSE06-D3(BJ), 0.28 eV (33%) in rev-vdW-DF2, 0.48 eV (56%) in RPBE. Of 5 differences over 0.3 eV between those cases, r²SCAN+rVV10 had the right sign in 3, and was off by 0.45 eV (55%) on average. One reference was measured in supercritical CO₂, and one is our slope through two measured rates. No barrier of a metal precursor, or on a nitride, was checked. As a rough test of energies, one molecule's ligand exchanges in r²SCAN+rVV10 released this share of a whole cycle's measured heat, which includes the film's condensation: 72% for Al₂O₃. These checks, and any counts of repeated searches, are from calculations in our DFT code, another code. On our DFT code's structures for 81 cases, VASP's barriers and energies differed from that code's by a mean 0.016 eV in r²SCAN+rVV10 (1.4% of their mean size), by 0.009 eV or less in HSE06-D3(BJ) and RPBE (under 1%), and by 0.031 eV in rev-vdW-DF2 (3%). In the 38 quickest of 64 cases that were repeated whole, r²SCAN+rVV10's values differed by a median 0.013 eV (1%). But three of those searches ended with another path or site, and had values up to fourfold, or 1.5 eV, apart. RPBE has no dispersion term, so can put a state that dispersion binds, as it does a large adsorbed molecule, far too high. The methods' agreement is therefore also counted without it. A value “on a cluster” is a hybrid's on the slab, corrected to the named method on a cluster that is cut from it, and so isn't independent of that hybrid's."], "members": [{"member": "amorphous SiO₂ with 4.1 OH per nm²", "note": "It lies at whichever site of one amorphous patch its own search chose, so a difference from another member can be that of their sites.", "r²SCAN+rVV10": 1.23, "CCSD(T) on a cluster": 1.49, "HSE06-D3(BJ)": 1.37, "rev-vdW-DF2": 1.25, "RPBE": 1.42, "ωB97M-V on a cluster": 1.44}, {"member": "α-cristobalite SiO₂(101) with 4.9 single silanols per nm²", "r²SCAN+rVV10": 1.45, "CCSD(T) on a cluster": 1.67, "HSE06-D3(BJ)": 1.53, "rev-vdW-DF2": 1.45, "RPBE": 1.72, "ωB97M-V on a cluster": 1.6}, {"member": "β-Si₃N₄(0001) with 6.0 NH₂ and 6.0 NH per nm²", "r²SCAN+rVV10": 1.28, "CCSD(T) on a cluster": 1.49, "HSE06-D3(BJ)": 1.28, "rev-vdW-DF2": 1.22, "RPBE": 1.79, "ωB97M-V on a cluster": 1.48}], "agreement": {"margin": 0.03, "all methods but CCSD(T) on a cluster and RPBE and ωB97M-V on a cluster": {"on_each_member's_sign": {"agree": 3, "disagree": 0}, "on_each_pair's_order": {"agree": 2, "disagree": 1}}, "all methods": {"on_each_member's_sign": {"agree": 3, "disagree": 0}, "on_each_pair's_order": {"agree": 1, "disagree": 2}}, "HSE06-D3(BJ) against r²SCAN+rVV10": {"on_each_member's_sign": {"agree": 3, "disagree": 0}, "on_each_pair's_order": {"agree": 2, "disagree": 1}, "mean_difference": 0.0733, "mean_absolute_difference_as_percent_of_the_mean_size": 5.6, "mean_absolute_difference_in_changes_between_members_as_percent_of_their_mean_size": 63.6}, "rev-vdW-DF2 against r²SCAN+rVV10": {"on_each_member's_sign": {"agree": 3, "disagree": 0}, "on_each_pair's_order": {"agree": 2, "disagree": 0, "too_close_to_tell": 1}, "mean_difference": -0.0133, "mean_absolute_difference_as_percent_of_the_mean_size": 2.0, "mean_absolute_difference_in_changes_between_members_as_percent_of_their_mean_size": 36.4}, "CCSD(T) on a cluster against r²SCAN+rVV10": {"on_each_member's_sign": {"agree": 3, "disagree": 0}, "on_each_pair's_order": {"agree": 2, "disagree": 0, "too_close_to_tell": 1}, "mean_difference": 0.23, "mean_absolute_difference_as_percent_of_the_mean_size": 17.4, "mean_absolute_difference_in_changes_between_members_as_percent_of_their_mean_size": 22.7}, "RPBE against r²SCAN+rVV10": {"on_each_member's_sign": {"agree": 3, "disagree": 0}, "on_each_pair's_order": {"agree": 2, "disagree": 1}, "mean_difference": 0.323, "mean_absolute_difference_as_percent_of_the_mean_size": 24.5, "mean_absolute_difference_in_changes_between_members_as_percent_of_their_mean_size": 145.5}, "ωB97M-V on a cluster against r²SCAN+rVV10": {"on_each_member's_sign": {"agree": 3, "disagree": 0}, "on_each_pair's_order": {"agree": 3, "disagree": 0}, "mean_difference": 0.187, "mean_absolute_difference_as_percent_of_the_mean_size": 14.1, "mean_absolute_difference_in_changes_between_members_as_percent_of_their_mean_size": 27.3}}}, {"quantity": "the saddle's energy from the gas, in eV", "methods_and_checks": ["Plane-wave PAW DFT on slabs in VASP 6.6.1, with no zero-point terms. A learned potential proposed the structures, r²SCAN+rVV10 converged them, and any other method is a single point on those. This sort of step missed our check against measurements. Against 4 measured apparent activation energies, of silanes with silica's OH and of water with Al–CH₃, with zero-point terms added, r²SCAN+rVV10 was off by 0.27 eV on average (31% of their mean size), and too low in 2. On the same structures the error was 0.26 eV (30%) in HSE06-D3(BJ), 0.28 eV (33%) in rev-vdW-DF2, 0.48 eV (56%) in RPBE. Of 5 differences over 0.3 eV between those cases, r²SCAN+rVV10 had the right sign in 3, and was off by 0.45 eV (55%) on average. One reference was measured in supercritical CO₂, and one is our slope through two measured rates. No barrier of a metal precursor, or on a nitride, was checked. As a rough test of energies, one molecule's ligand exchanges in r²SCAN+rVV10 released this share of a whole cycle's measured heat, which includes the film's condensation: 72% for Al₂O₃. These checks, and any counts of repeated searches, are from calculations in our DFT code, another code. On our DFT code's structures for 81 cases, VASP's barriers and energies differed from that code's by a mean 0.016 eV in r²SCAN+rVV10 (1.4% of their mean size), by 0.009 eV or less in HSE06-D3(BJ) and RPBE (under 1%), and by 0.031 eV in rev-vdW-DF2 (3%). In the 38 quickest of 64 cases that were repeated whole, r²SCAN+rVV10's values differed by a median 0.013 eV (1%). But three of those searches ended with another path or site, and had values up to fourfold, or 1.5 eV, apart. RPBE has no dispersion term, so can put a state that dispersion binds, as it does a large adsorbed molecule, far too high. The methods' agreement is therefore also counted without it. A value “on a cluster” is a hybrid's on the slab, corrected to the named method on a cluster that is cut from it, and so isn't independent of that hybrid's."], "members": [{"member": "amorphous SiO₂ with 4.1 OH per nm²", "note": "It lies at whichever site of one amorphous patch its own search chose, so a difference from another member can be that of their sites.", "r²SCAN+rVV10": 0.59, "CCSD(T) on a cluster": 0.76, "HSE06-D3(BJ)": 0.58, "rev-vdW-DF2": 0.62, "RPBE": 1.42, "ωB97M-V on a cluster": 0.68}, {"member": "α-cristobalite SiO₂(101) with 4.9 single silanols per nm²", "r²SCAN+rVV10": 1.02, "CCSD(T) on a cluster": 1.16, "HSE06-D3(BJ)": 0.99, "rev-vdW-DF2": 1.04, "RPBE": 1.72, "ωB97M-V on a cluster": 1.09}, {"member": "β-Si₃N₄(0001) with 6.0 NH₂ and 6.0 NH per nm²", "r²SCAN+rVV10": 0.63, "CCSD(T) on a cluster": 0.8, "HSE06-D3(BJ)": 0.54, "rev-vdW-DF2": 0.67, "RPBE": 1.79, "ωB97M-V on a cluster": 0.76}], "agreement": {"margin": 0.03, "all methods but CCSD(T) on a cluster and RPBE and ωB97M-V on a cluster": {"on_each_member's_sign": {"agree": 3, "disagree": 0}, "on_each_pair's_order": {"agree": 2, "disagree": 1}}, "all methods": {"on_each_member's_sign": {"agree": 3, "disagree": 0}, "on_each_pair's_order": {"agree": 1, "disagree": 2}}, "HSE06-D3(BJ) against r²SCAN+rVV10": {"on_each_member's_sign": {"agree": 3, "disagree": 0}, "on_each_pair's_order": {"agree": 2, "disagree": 1}, "mean_difference": -0.0433, "mean_absolute_difference_as_percent_of_the_mean_size": 5.8, "mean_absolute_difference_in_changes_between_members_as_percent_of_their_mean_size": 18.6}, "rev-vdW-DF2 against r²SCAN+rVV10": {"on_each_member's_sign": {"agree": 3, "disagree": 0}, "on_each_pair's_order": {"agree": 3, "disagree": 0}, "mean_difference": 0.03, "mean_absolute_difference_as_percent_of_the_mean_size": 4.0, "mean_absolute_difference_in_changes_between_members_as_percent_of_their_mean_size": 4.7}, "CCSD(T) on a cluster against r²SCAN+rVV10": {"on_each_member's_sign": {"agree": 3, "disagree": 0}, "on_each_pair's_order": {"agree": 3, "disagree": 0}, "mean_difference": 0.16, "mean_absolute_difference_as_percent_of_the_mean_size": 21.4, "mean_absolute_difference_in_changes_between_members_as_percent_of_their_mean_size": 7.0}, "RPBE against r²SCAN+rVV10": {"on_each_member's_sign": {"agree": 3, "disagree": 0}, "on_each_pair's_order": {"agree": 2, "disagree": 1}, "mean_difference": 0.897, "mean_absolute_difference_as_percent_of_the_mean_size": 120.1, "mean_absolute_difference_in_changes_between_members_as_percent_of_their_mean_size": 107.0}, "ωB97M-V on a cluster against r²SCAN+rVV10": {"on_each_member's_sign": {"agree": 3, "disagree": 0}, "on_each_pair's_order": {"agree": 3, "disagree": 0}, "mean_difference": 0.0967, "mean_absolute_difference_as_percent_of_the_mean_size": 12.9, "mean_absolute_difference_in_changes_between_members_as_percent_of_their_mean_size": 14.0}}}, {"quantity": "the adsorption energy, in eV", "methods_and_checks": ["Plane-wave PAW DFT on slabs in VASP 6.6.1, with no zero-point terms. A learned potential proposed the structures, r²SCAN+rVV10 converged them, and any other method is a single point on those. This sort of step missed our check against measurements. Against 4 measured apparent activation energies, of silanes with silica's OH and of water with Al–CH₃, with zero-point terms added, r²SCAN+rVV10 was off by 0.27 eV on average (31% of their mean size), and too low in 2. On the same structures the error was 0.26 eV (30%) in HSE06-D3(BJ), 0.28 eV (33%) in rev-vdW-DF2, 0.48 eV (56%) in RPBE. Of 5 differences over 0.3 eV between those cases, r²SCAN+rVV10 had the right sign in 3, and was off by 0.45 eV (55%) on average. One reference was measured in supercritical CO₂, and one is our slope through two measured rates. No barrier of a metal precursor, or on a nitride, was checked. As a rough test of energies, one molecule's ligand exchanges in r²SCAN+rVV10 released this share of a whole cycle's measured heat, which includes the film's condensation: 72% for Al₂O₃. These checks, and any counts of repeated searches, are from calculations in our DFT code, another code. On our DFT code's structures for 81 cases, VASP's barriers and energies differed from that code's by a mean 0.016 eV in r²SCAN+rVV10 (1.4% of their mean size), by 0.009 eV or less in HSE06-D3(BJ) and RPBE (under 1%), and by 0.031 eV in rev-vdW-DF2 (3%). In the 38 quickest of 64 cases that were repeated whole, r²SCAN+rVV10's values differed by a median 0.013 eV (1%). But three of those searches ended with another path or site, and had values up to fourfold, or 1.5 eV, apart. RPBE has no dispersion term, so can put a state that dispersion binds, as it does a large adsorbed molecule, far too high. The methods' agreement is therefore also counted without it. A value “on a cluster” is a hybrid's on the slab, corrected to the named method on a cluster that is cut from it, and so isn't independent of that hybrid's."], "members": [{"member": "amorphous SiO₂ with 4.1 OH per nm²", "note": "It lies at whichever site of one amorphous patch its own search chose, so a difference from another member can be that of their sites.", "r²SCAN+rVV10": -0.63, "CCSD(T) on a cluster": -0.73, "HSE06-D3(BJ)": -0.78, "rev-vdW-DF2": -0.63, "RPBE": 0.24, "ωB97M-V on a cluster": -0.75}, {"member": "α-cristobalite SiO₂(101) with 4.9 single silanols per nm²", "r²SCAN+rVV10": -0.43, "CCSD(T) on a cluster": -0.5, "HSE06-D3(BJ)": -0.54, "rev-vdW-DF2": -0.4, "RPBE": 0.2, "ωB97M-V on a cluster": -0.51}, {"member": "β-Si₃N₄(0001) with 6.0 NH₂ and 6.0 NH per nm²", "r²SCAN+rVV10": -0.65, "CCSD(T) on a cluster": -0.69, "HSE06-D3(BJ)": -0.74, "rev-vdW-DF2": -0.55, "RPBE": 0.42, "ωB97M-V on a cluster": -0.72}], "agreement": {"margin": 0.03, "all methods but CCSD(T) on a cluster and RPBE and ωB97M-V on a cluster": {"on_each_member's_sign": {"agree": 3, "disagree": 0}, "on_each_pair's_order": {"agree": 2, "disagree": 0, "too_close_to_tell": 1}}, "all methods": {"on_each_member's_sign": {"agree": 0, "disagree": 3}, "on_each_pair's_order": {"agree": 0, "disagree": 2, "too_close_to_tell": 1}}, "HSE06-D3(BJ) against r²SCAN+rVV10": {"on_each_member's_sign": {"agree": 3, "disagree": 0}, "on_each_pair's_order": {"agree": 2, "disagree": 0, "too_close_to_tell": 1}, "mean_difference": -0.117, "mean_absolute_difference_as_percent_of_the_mean_size": 20.5, "mean_absolute_difference_in_changes_between_members_as_percent_of_their_mean_size": 27.3}, "rev-vdW-DF2 against r²SCAN+rVV10": {"on_each_member's_sign": {"agree": 3, "disagree": 0}, "on_each_pair's_order": {"agree": 2, "disagree": 0, "too_close_to_tell": 1}, "mean_difference": 0.0433, "mean_absolute_difference_as_percent_of_the_mean_size": 7.6, "mean_absolute_difference_in_changes_between_members_as_percent_of_their_mean_size": 45.5}, "CCSD(T) on a cluster against r²SCAN+rVV10": {"on_each_member's_sign": {"agree": 3, "disagree": 0}, "on_each_pair's_order": {"agree": 2, "disagree": 0, "too_close_to_tell": 1}, "mean_difference": -0.07, "mean_absolute_difference_as_percent_of_the_mean_size": 12.3, "mean_absolute_difference_in_changes_between_members_as_percent_of_their_mean_size": 27.3}, "RPBE against r²SCAN+rVV10": {"on_each_member's_sign": {"agree": 0, "disagree": 3}, "on_each_pair's_order": {"agree": 0, "disagree": 2, "too_close_to_tell": 1}, "mean_difference": 0.857, "mean_absolute_difference_as_percent_of_the_mean_size": 150.3, "mean_absolute_difference_in_changes_between_members_as_percent_of_their_mean_size": 200.0}, "ωB97M-V on a cluster against r²SCAN+rVV10": {"on_each_member's_sign": {"agree": 3, "disagree": 0}, "on_each_pair's_order": {"agree": 2, "disagree": 0, "too_close_to_tell": 1}, "mean_difference": -0.09, "mean_absolute_difference_as_percent_of_the_mean_size": 15.8, "mean_absolute_difference_in_changes_between_members_as_percent_of_their_mean_size": 22.7}}}, {"quantity": "the reaction energy, in eV", "methods_and_checks": ["Plane-wave PAW DFT on slabs in VASP 6.6.1, with no zero-point terms. A learned potential proposed the structures, r²SCAN+rVV10 converged them, and any other method is a single point on those. This sort of step missed our check against measurements. Against 4 measured apparent activation energies, of silanes with silica's OH and of water with Al–CH₃, with zero-point terms added, r²SCAN+rVV10 was off by 0.27 eV on average (31% of their mean size), and too low in 2. On the same structures the error was 0.26 eV (30%) in HSE06-D3(BJ), 0.28 eV (33%) in rev-vdW-DF2, 0.48 eV (56%) in RPBE. Of 5 differences over 0.3 eV between those cases, r²SCAN+rVV10 had the right sign in 3, and was off by 0.45 eV (55%) on average. One reference was measured in supercritical CO₂, and one is our slope through two measured rates. No barrier of a metal precursor, or on a nitride, was checked. As a rough test of energies, one molecule's ligand exchanges in r²SCAN+rVV10 released this share of a whole cycle's measured heat, which includes the film's condensation: 72% for Al₂O₃. These checks, and any counts of repeated searches, are from calculations in our DFT code, another code. On our DFT code's structures for 81 cases, VASP's barriers and energies differed from that code's by a mean 0.016 eV in r²SCAN+rVV10 (1.4% of their mean size), by 0.009 eV or less in HSE06-D3(BJ) and RPBE (under 1%), and by 0.031 eV in rev-vdW-DF2 (3%). In the 38 quickest of 64 cases that were repeated whole, r²SCAN+rVV10's values differed by a median 0.013 eV (1%). But three of those searches ended with another path or site, and had values up to fourfold, or 1.5 eV, apart. RPBE has no dispersion term, so can put a state that dispersion binds, as it does a large adsorbed molecule, far too high. The methods' agreement is therefore also counted without it. A value “on a cluster” is a hybrid's on the slab, corrected to the named method on a cluster that is cut from it, and so isn't independent of that hybrid's."], "members": [{"member": "amorphous SiO₂ with 4.1 OH per nm²", "note": "It lies at whichever site of one amorphous patch its own search chose, so a difference from another member can be that of their sites.", "r²SCAN+rVV10": -1.4, "HSE06-D3(BJ)": -1.39, "rev-vdW-DF2": -1.31, "RPBE": -0.61}, {"member": "α-cristobalite SiO₂(101) with 4.9 single silanols per nm²", "r²SCAN+rVV10": -1.27, "CCSD(T) on a cluster": -1.37, "HSE06-D3(BJ)": -1.25, "rev-vdW-DF2": -1.17, "RPBE": -0.69, "ωB97M-V on a cluster": -1.33}, {"member": "β-Si₃N₄(0001) with 6.0 NH₂ and 6.0 NH per nm²", "r²SCAN+rVV10": -1.12, "CCSD(T) on a cluster": -1.19, "HSE06-D3(BJ)": -1.19, "rev-vdW-DF2": -1.06, "RPBE": -0.28, "ωB97M-V on a cluster": -1.16}], "agreement": {"margin": 0.03, "all methods but RPBE and CCSD(T) on a cluster and ωB97M-V on a cluster": {"on_each_member's_sign": {"agree": 3, "disagree": 0}, "on_each_pair's_order": {"agree": 3, "disagree": 0}}, "all methods": {"on_each_member's_sign": {"agree": 3, "disagree": 0}, "on_each_pair's_order": {"agree": 2, "disagree": 1}}, "HSE06-D3(BJ) against r²SCAN+rVV10": {"on_each_member's_sign": {"agree": 3, "disagree": 0}, "on_each_pair's_order": {"agree": 3, "disagree": 0}, "mean_difference": -0.0133, "mean_absolute_difference_as_percent_of_the_mean_size": 2.6, "mean_absolute_difference_in_changes_between_members_as_percent_of_their_mean_size": 32.1}, "rev-vdW-DF2 against r²SCAN+rVV10": {"on_each_member's_sign": {"agree": 3, "disagree": 0}, "on_each_pair's_order": {"agree": 3, "disagree": 0}, "mean_difference": 0.0833, "mean_absolute_difference_as_percent_of_the_mean_size": 6.6, "mean_absolute_difference_in_changes_between_members_as_percent_of_their_mean_size": 14.3}, "RPBE against r²SCAN+rVV10": {"on_each_member's_sign": {"agree": 3, "disagree": 0}, "on_each_pair's_order": {"agree": 2, "disagree": 1}, "mean_difference": 0.737, "mean_absolute_difference_as_percent_of_the_mean_size": 58.3, "mean_absolute_difference_in_changes_between_members_as_percent_of_their_mean_size": 92.9}, "CCSD(T) on a cluster against r²SCAN+rVV10": {"on_each_member's_sign": {"agree": 2, "disagree": 0}, "on_each_pair's_order": {"agree": 1, "disagree": 0}, "mean_difference": -0.085, "mean_absolute_difference_as_percent_of_the_mean_size": 7.1, "mean_absolute_difference_in_changes_between_members_as_percent_of_their_mean_size": 20.0}, "ωB97M-V on a cluster against r²SCAN+rVV10": {"on_each_member's_sign": {"agree": 2, "disagree": 0}, "on_each_pair's_order": {"agree": 1, "disagree": 0}, "mean_difference": -0.05, "mean_absolute_difference_as_percent_of_the_mean_size": 4.2, "mean_absolute_difference_in_changes_between_members_as_percent_of_their_mean_size": 13.3}}}]}